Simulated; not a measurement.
{"formula": "YMo2F11", "space_group": "Ibam", "property": "a calculation that gave no result", "of": {"calculation": "magnetocrystalline anisotropy", "settings": {"functional": "r2SCAN", "self-consistent": false}}, "method": {"name": "magnetocrystalline anisotropy, for the crystal as relaxed in r²SCAN+U (U = 2.7 eV on Mo)", "program": "dft"}, "notes": ["The remaining notes are on the crystal's structure and ground state.", "The gap in r²SCAN+U may be too narrow, but a U on Mo or W can also open a gap in a crystal that is really a metal.", "r²SCAN+U can choose the wrong magnetic order, or give one to a crystal that really has none."], "structure": {"cell": {"a": 7.542, "b": 9.705, "c": 10.578}, "sites": [["Y", "4a", 0, 0, 0.25], ["Mo", "8j", 0.1392, 0.3193, 0], ["F", "4d", 0.5, 0, 0], ["F", "8j", 0.1325, 0.7164, 0], ["F", "16k", 0.0959, 0.185, 0.1395], ["F", "16k", 0.2341, 0.0708, 0.3691]], "relaxed_in": "r²SCAN+U (U = 2.7 eV on Mo)", "starting_structure": "a calculated one from the Alexandria database"}, "ground_state": {"method": "r²SCAN+U", "program": "dft", "energy_above_hull_meV_per_atom": 6, "magnetic_order": "antiferromagnetic"}, "notes_on_the_results": {"notes": ["The anisotropy is not settled, since the spins' response to spin–orbit coupling could not be solved in second variation. Self-consistent runs, which don't need that response, weren't made."]}, "run_times": {"this_calculation": ["r²SCAN single point with force-theorem magnetic anisotropy, stopped by an error (28 atoms, 3×3×3 k-mesh, spin-polarised): 67 s on 16 vCPUs (AMD EPYC).", "r²SCAN single point (28 atoms, 3×3×3 k-mesh, spin-polarised): 79 s on 4 vCPUs (AMD EPYC).", "pymatgen, Ewald sums of magnetic dipoles: 1 s on 4 vCPUs (AMD EPYC).", "Together these used 23 vCPU-minutes."]}}